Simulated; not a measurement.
{"material": "amorphous SiO₂/largely crystalline HfO₂ with an oxide layer of 75% P and 25% Zr", "family": "dipole layers between amorphous silica and largely crystalline hafnia", "design": {"dopant": "Zr", "codopant": "P", "share": 75}, "added_cations_1e14_per_cm2": {"P": 5.44, "Zr": 1.81}, "method": "Learned potentials made this structure. NEP89 quenched the two films, and PET-MAD relaxed them, and then, with every mass set to 25 u, melted the middle of the stack at 5000 K, held it at 3200 K for 4.5 ps, cooled it to 1400 K in 9 ps and then to 100 K, and relaxed it. r²SCAN at 500 eV (PAW, Γ point, dipole correction) then relaxed it for up to 12 steps, towards 0.12 eV/Å. Atoms tagged 0 stayed where the potentials put them, and those tagged 2 moved as one body. The undoped stacks' and crystalline oxides' values were calculated beforehand in the DFT code, with the same PAW files. A threshold shift is the vacuum step of a blank, which is the same stack with a layer of HfO₂, less this stack's. In trials with P alone, no chain of bonds joined the silica to the hafnia in 3 of 16 cells. The shift of such a cell is that of two separate faces with the oxide between them, and not of a bonded gate stack.", "check_against_measurements": "This method missed its check: for six elements, differences between mean shifts were 0.32 V off, where 0.25 was allowed and predicting no change gives 0.44. That supports a large change's direction, and not its size. The other quantities are unchecked. No measured shift was compared for P. No measured shift was compared for Zr.", "limits": "There is no silicon channel, gate metal or fixed charge, and the layer was put at the interface by hand. The potentials have no explicit long-range electrostatics. PET-MAD's energies favour large dipoles more than r²SCAN's do, so it probably exaggerates differences between layers. The slab's free faces can set its gap. The melt's height is fixed by an assumed volume for each oxide, which the added thickness mostly repeats.", "note": "This is one small glass. Its step scatters from glass to glass by 0.6 to 1.2 V, depending on the layer, so only the mean of many is a prediction. A state's shares are as the DFT code divides it among the atoms, and another division would give other shares.", "zero_of_the_shifts": "The blank only adds HfO₂ to HfO₂, which should shift nothing, yet its vacuum step lies 0.26 ± 0.05 V from that of the stack with no layer, for an unknown cause. So the zero of these shifts is unsure by about that much, and those from the blank were mostly more negative than the measured ones.", "threshold_shift_of_all_cells_V": {"mean": -0.471, "standard_error": 0.108, "cells": 128, "mean_from_the_stack_with_no_layer": -0.206}, "r2SCAN": {"vacuum_step_hafnia_less_silica_eV": -0.958, "slab_gap_eV": 4.234, "highest_filled_state_shares": {"O": 0.95, "Si": 0.0, "Hf": 0.03, "P": 0.01, "Zr": 0.01}, "lowest_empty_state_shares": {"O": 0.4, "Si": 0.0, "Hf": 0.59, "P": 0.0, "Zr": 0.0}, "threshold_shift_V": -0.049, "largest_force_left_eV_per_angstrom": 0.106, "dopants": {"P": {"effective_coordination_number": 3.79, "oxygen_bond_angstrom": 1.539, "share_of_its_oxygens_on_Si": 0.05, "share_of_its_oxygens_on_Hf": 0.45}, "Zr": {"effective_coordination_number": 4.24, "oxygen_bond_angstrom": 2.034, "share_of_its_oxygens_on_Si": 0.11, "share_of_its_oxygens_on_Hf": 0.22}}, "Si_O_Si_bridges": 47, "oxygens_on_one_Si": 2, "O_O_bonds": 0}, "structure_from_the_learned_potentials": {"cell_angstrom": [10.5, 10.5, 30.0], "elements": "O Si O Si O O O O O O Si O Si O O O O Si O Si O O O Si O O Si O O O O Si Si Si O O Si O Si O O O O O O O Si Si Si O Si O Si Si O Si O O O O Si O Si Si O O O O O O Si O O Hf O O Hf Hf Hf Hf O Hf O O Hf O Hf Hf Hf Hf O Hf O O O Hf O O Hf Hf O O O O O O O O O O O Hf Hf O O O O O Hf O Hf Hf O Hf Hf O O O Hf O O O O O O O Hf O O O O O O O O O O O P P O O O O O O O O P P Zr O Zr O P O O O O O P", "tags": "011100111010010010100100011001100000111000110001110100000111101111111011211212222112122221111221122112222122121211212221211211122221121111121211111111111111111111111111111", "positions_angstrom": [[3.092, 1.121, 7.574], [0.424, 8.718, 11.407], [5.449, 5.91, 9.651], [5.968, 9.155, 10.862], [2.183, 6.984, 5.782], [3.866, 6.94, 7.823], [1.776, 2.23, 9.572], [10.327, 8.238, 9.965], [2.952, 0.871, 11.497], [9.058, 6.115, 8.492], [2.934, 9.936, 10.723], [5.565, 9.463, 7.415], [1.804, 0.98, 8.539], [10.35, 5.815, 10.559], [3.583, 2.873, 5.76], [0.832, 9.074, 6.421], [8.932, 3.755, 10.6], [8.568, 6.41, 6.981], [2.058, 10.121, 9.369], [7.041, 9.083, 7.977], [3.903, 4.361, 8.056], [0.046, 7.685, 12.593], [1.005, 6.893, 8.094], [4.42, 4.039, 6.542], [9.868, 6.897, 6.092], [5.968, 7.72, 11.615], [6.956, 1.416, 12.03], [9.535, 0.22, 5.413], [8.294, 2.97, 8.042], [0.614, 2.084, 11.906], [4.431, 9.445, 10.432], [8.001, 0.454, 5.946], [0.483, 0.132, 6.148], [3.167, 1.306, 5.968], [6.786, 10.088, 5.208], [8.024, 4.979, 6.358], [3.163, 5.106, 11.657], [7.538, 5.7, 11.457], [9.094, 5.132, 11.398], [7.524, 7.674, 7.223], [7.779, 2.079, 5.767], [0.487, 0.898, 7.594], [6.952, 8.986, 9.572], [9.869, 5.216, 12.882], [7.997, 10.326, 7.475], [5.934, 3.531, 6.749], [3.774, 6.914, 6.178], [8.308, 2.575, 9.67], [2.064, 2.206, 11.179], [2.055, 8.816, 11.503], [7.532, 3.424, 6.691], [4.729, 5.426, 12.053], [3.947, 5.738, 8.93], [5.308, 9.598, 5.818], [4.627, 8.132, 5.467], [0.841, 7.464, 6.57], [4.285, 0.281, 5.401], [9.376, 1.363, 9.949], [6.519, 10.346, 11.79], [10.254, 10.122, 11.746], [9.832, 1.154, 11.511], [4.343, 5.45, 5.714], [10.349, 6.77, 9.254], [5.962, 6.145, 11.195], [6.93, 2.136, 10.495], [2.059, 5.79, 12.633], [2.869, 3.515, 11.658], [2.894, 5.706, 10.15], [8.553, 1.467, 12.438], [1.712, 0.873, 5.336], [0.606, 6.278, 13.148], [6.154, 2.024, 13.279], [3.726, 3.109, 22.786], [6.626, 8.342, 19.051], [0.965, 0.367, 16.982], [8.926, 8.355, 24.74], [1.211, 8.16, 19.62], [10.223, 3.104, 24.368], [2.312, 8.356, 23.268], [4.975, 3.104, 24.37], [6.446, 10.104, 22.978], [5.826, 0.975, 18.892], [5.931, 1.117, 16.971], [8.975, 6.603, 22.782], [8.892, 10.166, 20.67], [8.926, 1.357, 24.74], [10.223, 6.604, 24.368], [10.224, 10.103, 24.369], [7.56, 1.354, 23.265], [1.126, 5.004, 18.899], [2.771, 8.309, 21.154], [3.831, 2.968, 20.602], [10.3, 4.844, 20.662], [8.975, 10.103, 22.783], [3.677, 8.357, 24.744], [6.48, 5.088, 19.616], [7.492, 10.302, 19.208], [3.676, 4.861, 24.744], [2.31, 4.857, 23.269], [3.758, 6.346, 20.755], [5.497, 6.938, 20.045], [0.867, 4.854, 24.79], [3.676, 1.358, 24.743], [8.926, 4.856, 24.741], [1.198, 6.606, 22.979], [7.715, 8.384, 21.016], [8.977, 3.105, 22.782], [6.12, 8.354, 24.788], [10.464, 6.647, 19.027], [6.448, 3.104, 22.98], [7.682, 5.174, 16.893], [4.974, 10.104, 24.369], [1.503, 1.248, 18.831], [10.298, 0.984, 20.072], [6.119, 1.354, 24.791], [2.498, 4.696, 21.072], [1.197, 3.105, 22.981], [1.198, 10.106, 22.98], [7.561, 4.854, 23.265], [7.427, 8.579, 17.22], [2.31, 1.356, 23.269], [9.146, 6.58, 20.634], [7.788, 6.581, 19.146], [7.56, 8.355, 23.265], [3.622, 10.311, 20.673], [2.468, 6.594, 19.267], [5.574, 8.504, 15.09], [3.726, 10.106, 22.785], [4.974, 6.604, 24.368], [6.447, 6.604, 22.978], [3.726, 6.607, 22.784], [7.812, 4.839, 21.151], [2.082, 9.91, 19.353], [0.868, 8.355, 24.792], [5.008, 4.646, 20.913], [8.038, 1.487, 21.163], [9.434, 2.993, 20.584], [2.396, 1.459, 21.151], [10.269, 8.418, 20.932], [0.868, 1.354, 24.792], [0.676, 3.038, 19.253], [6.119, 4.853, 24.79], [5.04, 9.645, 19.423], [5.078, 1.372, 20.907], [3.387, 7.234, 15.448], [5.103, 5.284, 18.034], [8.224, 3.666, 18.839], [10.296, 9.121, 18.257], [1.902, 6.965, 15.957], [8.671, 3.963, 17.345], [7.859, 6.757, 14.912], [3.532, 1.384, 18.959], [4.87, 7.852, 17.458], [8.31, 2.783, 16.473], [5.587, 6.098, 15.7], [6.962, 4.296, 14.679], [10.088, 4.445, 17.342], [0.993, 6.694, 14.739], [7.077, 5.575, 15.434], [4.904, 7.518, 16.014], [7.705, 8.955, 15.42], [4.675, 3.342, 16.417], [6.62, 2.066, 15.322], [5.457, 3.116, 18.894], [4.521, 3.9, 17.787], [1.512, 8.375, 16.59], [3.124, 3.869, 18.498], [1.825, 5.845, 16.915], [7.501, 0.336, 14.969], [9.825, 9.298, 15.745], [0.297, 9.484, 16.874]]}, "structure_after_r2SCAN": {"cell_angstrom": [10.5, 10.5, 30.0], "elements": "O Si O Si O O O O O O Si O Si O O O O Si O Si O O O Si O O Si O O O O Si Si Si O O Si O Si O O O O O O O Si Si Si O Si O Si Si O Si O O O O Si O Si Si O O O O O O Si O O Hf O O Hf Hf Hf Hf O Hf O O Hf O Hf Hf Hf Hf O Hf O O O Hf O O Hf Hf O O O O O O O O O O O Hf Hf O O O O O Hf O Hf Hf O Hf Hf O O O Hf O O O O O O O Hf O O O O O O O O O O O P P O O O O O O O O P P Zr O Zr O P O O O O O P", "tags": "011100111010010010100100011001100000111000110001110100000111101111111011211212222112122221111221122112222122121211212221211211122221121111121211111111111111111111111111111", "positions_angstrom": [[3.092, 1.121, 7.574], [0.396, 8.697, 11.38], [5.435, 5.898, 9.639], [5.956, 9.066, 10.834], [2.183, 6.984, 5.782], [3.866, 6.94, 7.823], [1.767, 2.214, 9.58], [10.305, 8.229, 9.933], [2.912, 0.827, 11.505], [9.058, 6.115, 8.492], [2.918, 9.901, 10.718], [5.565, 9.463, 7.415], [1.804, 0.98, 8.539], [10.324, 5.764, 10.524], [3.583, 2.873, 5.76], [0.832, 9.074, 6.421], [8.882, 3.691, 10.545], [8.568, 6.41, 6.981], [2.068, 10.112, 9.351], [7.041, 9.083, 7.977], [3.903, 4.361, 8.056], [-0.026, 7.615, 12.495], [1.005, 6.893, 8.094], [4.42, 4.039, 6.542], [9.868, 6.897, 6.092], [5.947, 7.657, 11.622], [6.925, 1.302, 11.894], [9.535, 0.22, 5.413], [8.294, 2.97, 8.042], [0.585, 2.067, 11.906], [4.424, 9.418, 10.443], [8.001, 0.454, 5.946], [0.483, 0.132, 6.148], [3.167, 1.306, 5.968], [6.786, 10.088, 5.208], [8.024, 4.979, 6.358], [3.125, 5.069, 11.635], [7.494, 5.64, 11.391], [9.037, 5.066, 11.323], [7.524, 7.674, 7.223], [7.779, 2.079, 5.767], [0.487, 0.898, 7.594], [6.931, 8.884, 9.547], [9.779, 5.109, 12.798], [7.997, 10.326, 7.475], [5.934, 3.531, 6.749], [3.774, 6.914, 6.178], [8.309, 2.495, 9.622], [2.041, 2.172, 11.189], [2.027, 8.773, 11.471], [7.532, 3.424, 6.691], [4.687, 5.389, 12.039], [3.947, 5.738, 8.93], [5.308, 9.598, 5.818], [4.627, 8.132, 5.467], [0.841, 7.464, 6.57], [4.285, 0.281, 5.401], [9.404, 1.316, 9.926], [6.628, 10.204, 11.724], [10.239, 10.1, 11.756], [9.812, 1.13, 11.507], [4.343, 5.45, 5.714], [10.347, 6.756, 9.246], [5.927, 6.091, 11.188], [6.917, 1.997, 10.36], [1.984, 5.739, 12.573], [2.859, 3.476, 11.647], [2.876, 5.685, 10.132], [8.495, 1.463, 12.378], [1.712, 0.873, 5.336], [0.495, 6.183, 13.019], [5.936, 1.844, 13.015], [3.359, 2.784, 22.351], [6.317, 8.018, 18.608], [0.657, 0.044, 16.651], [8.56, 8.03, 24.306], [0.886, 7.848, 19.208], [9.857, 2.779, 23.934], [1.945, 8.032, 22.833], [4.609, 2.78, 23.935], [6.08, 9.78, 22.543], [5.576, 0.667, 18.583], [5.648, 0.794, 16.663], [8.609, 6.279, 22.348], [8.597, 9.827, 20.233], [8.56, 1.032, 24.305], [9.856, 6.279, 23.933], [9.858, 9.779, 23.934], [7.194, 1.03, 22.83], [0.819, 4.675, 18.58], [2.44, 7.989, 20.734], [3.525, 2.646, 20.202], [9.947, 4.509, 20.268], [8.609, 9.778, 22.348], [3.311, 8.033, 24.309], [6.14, 4.783, 19.205], [7.217, 9.946, 18.766], [3.31, 4.536, 24.31], [1.944, 4.533, 22.834], [3.443, 6.035, 20.333], [5.185, 6.619, 19.642], [0.501, 4.53, 24.356], [3.31, 1.033, 24.308], [8.56, 4.531, 24.306], [0.832, 6.282, 22.545], [7.392, 8.059, 20.588], [8.61, 2.78, 22.347], [5.753, 8.029, 24.354], [10.152, 6.323, 18.636], [6.082, 2.779, 22.545], [7.348, 4.861, 16.524], [4.608, 9.779, 23.935], [1.223, 0.967, 18.488], [10.0, 0.689, 19.75], [5.752, 1.029, 24.356], [2.139, 4.375, 20.606], [0.831, 2.78, 22.546], [0.831, 9.782, 22.546], [7.195, 4.53, 22.83], [7.179, 8.245, 16.793], [1.944, 1.031, 22.834], [8.81, 6.266, 20.214], [7.467, 6.261, 18.718], [7.194, 8.03, 22.83], [3.301, 9.978, 20.25], [2.152, 6.292, 18.873], [5.295, 8.221, 14.725], [3.359, 9.781, 22.35], [4.608, 6.279, 23.934], [6.08, 6.279, 22.543], [3.36, 6.283, 22.35], [7.453, 4.536, 20.728], [1.739, 9.606, 18.97], [0.502, 8.03, 24.358], [4.67, 4.333, 20.514], [7.661, 1.158, 20.69], [9.098, 2.651, 20.17], [2.051, 1.153, 20.702], [9.954, 8.082, 20.541], [0.502, 1.029, 24.358], [0.301, 2.716, 18.812], [5.752, 4.529, 24.356], [4.762, 9.337, 19.063], [4.748, 1.057, 20.551], [3.103, 7.037, 15.213], [4.702, 4.964, 17.647], [7.914, 3.35, 18.433], [9.871, 8.882, 17.959], [1.666, 6.686, 15.796], [8.383, 3.679, 16.959], [7.563, 6.45, 14.532], [3.26, 1.028, 18.576], [4.672, 7.56, 17.121], [8.058, 2.489, 16.083], [5.286, 5.811, 15.335], [6.676, 4.011, 14.299], [9.78, 4.198, 16.951], [0.709, 6.536, 14.616], [6.777, 5.278, 15.061], [4.654, 7.242, 15.671], [7.451, 8.649, 15.013], [4.393, 3.01, 16.028], [6.338, 1.776, 15.051], [5.152, 2.805, 18.502], [4.192, 3.555, 17.397], [1.201, 8.007, 16.566], [2.793, 3.462, 18.099], [1.657, 5.462, 16.612], [7.229, 0.052, 14.649], [9.593, 8.93, 15.405], [-0.038, 9.183, 16.595]]}, "run_times": ["melt and quench of 2 cells with the learned potential PET-MAD, 64 runs (171 atoms): 2,041 to 5,690 s each on 4 vCPUs (AMD EPYC, Intel Xeon).", "r²SCAN relaxation, 128 runs (171 atoms): 149 to 889 s each on 16 vCPUs (AMD EPYC, Intel Xeon).", "HSE06 single point, 4 runs (171 atoms): 454 to 640 s each on 16 vCPUs (AMD EPYC, Intel Xeon)."]}